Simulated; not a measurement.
{"formula": "N", "space_group": "R-3c", "property": "band gap", "method": {"name": "HSE06, without phonons or spin–orbit coupling, but for the values that name the coupling", "program": "dft", "known_error": "In our tests on crystals of molecules or rare-gas atoms, HSE06's gap was 2 to 4.6 eV narrower than our G₀W₀'s and 3.8 narrower than one measured band gap, though 0.3 above one edge of absorption."}, "notes": ["HSE06's band edges were sought on its k-mesh, at points where the ground state's bands lie at or near their edges, and where its own levels pointed to a narrower gap. So a place that symmetry doesn't fix is usually taken from those bands, and is only rough.", "Coordinates of k are in the reciprocal axes of the conventional cell."], "values": {"band_gap_eV": 9.63, "gap_type": "indirect", "valence_top_at": "Γ", "conduction_bottom_at": "zone-boundary point k = (0, 0.5, 1)", "least_direct_gap_eV": 9.68, "least_direct_gap_at": "near k = (0.2, 0.2, 0)", "band_gap_with_spin_orbit_eV": 9.63}, "measured": ["Measured on N2 (Pa-3): optical gap 8.5 eV (film, 6 K, VUV absorption)."], "structure": {"cell": {"a": 9.321, "c": 12.86}, "sites": [["N", "12c", 0, 0, 0.0425], ["N", "36f", 0.0557, 0.2665, 0.2258]], "relaxed_in": "r²SCAN+rVV10", "starting_structure": "a calculated one from the Materials Project"}, "ground_state": {"method": "r²SCAN+rVV10", "program": "dft", "energy_above_hull_meV_per_atom": 0, "band_gap_eV": 7.93, "magnetic_order": "none"}, "notes_on_the_results": {"notes": ["Spin–orbit coupling doesn't change the gap in r²SCAN on this structure, and so is taken not to change HSE06's."]}, "run_times": {"this_property": ["HSE06 single point with band energies (16 atoms, 3×3×3 k-mesh, bands at 4 k-points): 11 s on 16 vCPUs (AMD EPYC).", "r²SCAN single point, 2 runs (16 atoms): 7 s (32 k-points) and 8 s (112 k-points) on 4 vCPUs (Intel Xeon).", "r²SCAN single point with band energies, 2 runs (16 atoms, 32 k-points): 11 s (bands at 26 k-points) and 12 s (bands at 42 k-points) on 4 vCPUs (Intel Xeon 6975P-C).", "r²SCAN+SOC single point with band energies (16 atoms, 32 k-points, with a search for the band edges over many further k-points): 9 s on 16 vCPUs (Intel Xeon).", "Together these used 7.9 vCPU-minutes.", "Of these, the runs added for a study of the band edges with spin–orbit coupling (methods run: r²SCAN, r²SCAN+SOC) used 4.9 vCPU-minutes.", "A calculation may also rest on runs that weren't added for it."]}}